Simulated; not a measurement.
{"property": "core-level binding energies and their shifts (XPS)", "surface": "fluorinated wurtzite ZnO(10-10), with 11.9 F per nm²", "species": "SiMe3Cl (chlorotrimethylsilane), adsorbed whole. Its Cl is bonded to 1 Zn of the surface. Within the slab 1 Zn–O bond opened.", "structure_from": "r²SCAN+rVV10 in our DFT code relaxed it, after a search with a learned potential. It's the lowest structure found in which the adsorbate stays whole, but the search also met a lower product of a reaction. In that functional it lies at -0.75 eV from the clean slab and the free adsorbate.", "series": ["Core levels after adsorption of trimethylsilyl compounds, Me3SiX, on fluorinated wurtzite ZnO(10-10), with 11.9 F per nm², changing the group X", "Core levels after adsorption of SiMe3Cl on fluorinated crystalline oxides, changing the oxide", "Core levels after adsorption of SiMe3Cl on wurtzite ZnO(10-10), changing how the surface is ended"], "slab": "The slab was cut from the bulk crystal, with 4 bilayers, of which the lowest 2 are held. Some of the top layer's O were each exchanged for two F, at places that were sought with the learned potential PET-MAD and ranked in r²SCAN+rVV10. That layer is an oxyfluoride, with about a quarter of the F below the surface. Its back has the same ending, which is held too. Here its cell has 32 F, 64 Zn, 48 O, Si, 3 C, 9 H and Cl in all, on 1.34 nm², which makes 0.75 of the added species per nm². The clean face is metastable, as a rearranged form of a slab of 144 atoms lies about 1.6 eV lower in r²SCAN+rVV10.", "definition": "A binding energy is the energy that takes one electron out of that atom's core shell, with the other electrons relaxed and the nuclei held, as in the main line of an X-ray photoelectron spectrum (XPS). It counts from the clean face's vacuum level, with the substrate's own lines held where they are on the clean face, as spectra are aligned in practice. A measured spectrum counts from the sample's Fermi level, and so lies several eV lower, so it's the distances between the lines here, the substrate's included, that compare with one. A shift is this line less the other, so that a positive one is a higher binding energy. Its initial-state part is the change in the depth of the shell's Kohn–Sham level without a hole, and its final-state part is the rest, which is negative where the hole is better screened. Satellites, multiplets and vibrations are left out.", "method": "Plane-wave PAW DFT in VASP 6.6.1, in r²SCAN, HSE06 and PBEsol, all on that one structure, with a cutoff of 450 eV, real-space projectors, Gaussian smearing of 0.05 eV, the Γ point, and the Coulomb kernel cut off across the vacuum. The PAW files are F, Zn, O, Si_GW, C, H and Cl_GW. Each energy is the difference of two self-consistent total energies, with and without the hole (ΔSCF). The hole is spherical and has no spin, and the rest of the core is frozen. The runs have no spin. The electron leaves the slab. Our own classical correction turns the thin slab, with a hole in every cell, into a thick solid with one hole. It treats the hole as a charge in a layered dielectric (after Komsa and Pasquarello, Phys. Rev. Lett. 110, 095505, 2013), whose permittivity is the slab's own answer to a field in r²SCAN. With a hole the bands' fillings are held, with few or no empty bands, so VASP's warnings of too few bands and of their order are expected. The energy is minimised until a step gains under 3 meV, or for at most 16 steps (twice, if those still gain over 30), in PBEsol from the ground state's orbitals, and then in each other functional from the last one's. That aims at the state which grows out of the ground state, though where the hole pulls an empty level down, electrons can drift into it. Charges are Bader's, from critic2, and count the hole's own. They're only a rough guide to a shift, since a hole makes its atom's basin swell, and the border between two atoms of one element moves easily. So a species' gain of Bader electrons overstates what the hole draws from the slab, most of all where its atom is bonded to the surface. A bond here is a distance within about 0.4 Å of the sum of two covalent radii.", "scale": "The calculation gives only differences, so each functional is made to match one measured line of each element, which no shift depends on: Si 2p3/2 at 107.1 eV in SiH4 gas (our estimate from the 107.3 eV that Ozaki et al., 2016 give for Si 2p, which we take for the doublet's centre); Cl 2p3/2 at 207.39 eV in HCl gas (as given by Beach, 1985); C 1s at 290.84 eV in CH4 gas (as given by Wang and Chong, 2025); Zn 2p3/2 at 1021.8 eV from the Fermi level in zinc (as given by the X-Ray Data Booklet), with HSE06 made to match r²SCAN on ZnMe2 gas instead; O 1s at 539.9 eV in H2O gas (as given by Ozaki et al., 2016). ", "known_errors": "Our lab check was on OH, water and small molecules on oxides, half of them on TiO₂. r²SCAN missed 14 measured shifts between two lines of one element in one sample by 0.30 eV on average, or 11% of their mean size (HSE06 by 0.31 eV and PBEsol by 0.29 eV), and by 1.1 at most, and had the right sign in 14 of the 14 of 0.2 eV or more. It missed 4 distances between lines of unlike elements by 0.34 eV on average, or 0.16% (HSE06 by 0.26 eV and PBEsol by 0.53 eV), and by 0.5 at most. That met our own marks. It had no case like this one, with such a species on this sort of substrate, so these values' errors may be larger. The scale of Zn is set in a metallic crystal, and carries over to other materials less well. On such scales r²SCAN's binding energies of gases were off from measurements by -0.1 to +0.1 eV for Sn, -1.2 to -0.3 eV for Ti, -1.1 to -0.3 eV for Cr, +0.3 to +0.4 eV for Fe and +0.2 to +0.9 eV for Co (at most 0.3%), and no other element was tested. A distance between such a line and another element's has that error too, and shifts between like compounds should be surer. On the molecules by which we chose the PAW files, r²SCAN's shifts differed on average from those of all-electron PySCF, whose whole core relaxes, by 0.18 eV for Si (7%; 6 molecules; 0.11 eV in the final-state part alone), 0.09 eV for Cl (3%; 7 molecules; 0.03 eV in the final-state part alone), 0.05 eV for C (1%; 10 molecules; 0.03 eV in the final-state part alone), 0.14 eV for Zn (6%; 3 molecules; 0.29 eV in the final-state part alone) and 0.03 eV for O (2%; 8 molecules; 0.05 eV in the final-state part alone). In tests on a few insulators and semiconductors, a line moved by 0.03 eV on average and 0.16 at most with the holes twice as far apart, at the same coverage (21 holes, in PBEsol); by 0.03 eV on average and 0.10 at most with a thicker slab (9 holes, in PBEsol); by 0.01 eV on average and 0.08 at most with a finer k-mesh (15 holes, in PBEsol); by 0.03 eV on average and 0.13 at most with a cutoff of 600 eV and exact projectors (9 holes, in r²SCAN). Between our thin slabs of one compound, the distance of the substrate's own lines from each other varies by up to about 0.4 eV (0.7 in SrTiO₃). No shift of a surface species from a free molecule was checked against measurements, and such a one also has the error of the face's vacuum level. The lines are for this coverage, and include the field of the species in the other cells. In three PBEsol tests outside metals, a quarter of the coverage moved a line by 0.14 to 0.37 eV, or 14 to 27% of the species' change to the vacuum level. A line also depends on its structure: bonds 0.02 Å shorter moved one molecule's Hf 4f by 0.22 eV.", "substrate": {"about": "Its own lines are of a hole on one atom near the clean slab's middle, which is only 6 Å under its outermost atoms, moved by their initial-state shifts to the mean of that element's atoms there.", "binding_energy_eV": {"Zn 2p3/2": {"r²SCAN": 1027.9, "HSE06": 1028.14, "PBEsol": 1027.7}, "O 1s": {"r²SCAN": 537.17, "HSE06": 537.24, "PBEsol": 537.19}}, "standard_deviation_of_those_atoms'_levels_in_r²SCAN_eV": {"Zn": 0.08, "O": 0.09}, "electronic_permittivity_in_the_slab's_middle_in_r²SCAN": 4.3, "change_of_the_vacuum_level_from_the_clean_face's_in_r²SCAN_eV": -1.3}, "lines": [{"line": "Si 2p3/2", "atom": "Si1", "which_is": "Si in SiMe3Cl, bonded to 3 C and Cl", "atoms_like_it_with_itself": 1, "bond_lengths_ang": {"C": [1.84, 1.85, 1.85], "Cl": [2.17]}, "height_over_the_clean_face's_outermost_heavy_atom_ang": 2.5, "binding_energy_eV": {"r²SCAN": 107.82, "HSE06": 107.97, "PBEsol": 107.65}, "shifts": [{"from": "free SiMe3Cl's Si bonded to 3 C and Cl", "eV": {"r²SCAN": 0.91, "HSE06": 1.02, "PBEsol": 0.76}, "initial-state_part_in_r²SCAN_eV": 1.78, "final-state_part_in_r²SCAN_eV": -0.87}], "in_r²SCAN": {"bader_charge_without_and_with_the_hole_e": [2.78, 1.83], "species'_gain_of_bader_electrons_with_the_hole": 0.09, "correction_for_the_hole's_images_already_included_eV": 3.19}}, {"line": "Cl 2p3/2", "atom": "Cl2", "which_is": "Cl in SiMe3Cl, bonded to Si, and to Zn of the surface", "atoms_like_it_with_itself": 1, "bond_lengths_ang": {"Si": [2.17], "surface Zn": [2.38]}, "height_over_the_clean_face's_outermost_heavy_atom_ang": 2.1, "binding_energy_eV": {"r²SCAN": 206.7, "HSE06": 206.79, "PBEsol": 206.54}, "shifts": [{"from": "free SiMe3Cl's Cl bonded to Si", "eV": {"r²SCAN": 1.38, "HSE06": 1.49, "PBEsol": 1.22}, "initial-state_part_in_r²SCAN_eV": 2.53, "final-state_part_in_r²SCAN_eV": -1.15}], "in_r²SCAN": {"bader_charge_without_and_with_the_hole_e": [-0.71, 0.01], "species'_gain_of_bader_electrons_with_the_hole": 0.14, "correction_for_the_hole's_images_already_included_eV": 3.12}}, {"line": "C 1s", "atom": "C3", "which_is": "C in SiMe3Cl, bonded to 3 H and Si", "atoms_like_it_with_itself": 3, "bond_lengths_ang": {"H": [1.09, 1.09, 1.09], "Si": [1.85]}, "height_over_the_clean_face's_outermost_heavy_atom_ang": 2.6, "binding_energy_eV": {"r²SCAN": 290.71, "HSE06": 290.84, "PBEsol": 290.63}, "shifts": [{"from": "free SiMe3Cl's C bonded to 3 H and Si", "eV": {"r²SCAN": 0.56, "HSE06": 0.67, "PBEsol": 0.43}, "initial-state_part_in_r²SCAN_eV": 1.4, "final-state_part_in_r²SCAN_eV": -0.84}], "in_r²SCAN": {"bader_charge_without_and_with_the_hole_e": [-0.81, -1.42], "species'_gain_of_bader_electrons_with_the_hole": 0.07, "range_of_the_like_atoms'_initial-state_shifts_from_this_one_eV": [-0.02, 0.19], "correction_for_the_hole's_images_already_included_eV": 3.2}}, {"line": "Zn 2p3/2", "atom": "Zn4", "which_is": "surface Zn bonded to O and 2 F, and to Cl of the species", "atoms_like_it_with_itself": 1, "bond_lengths_ang": {"O": [1.88], "F": [1.91, 1.94], "species Cl": [2.38]}, "height_over_the_clean_face's_outermost_heavy_atom_ang": -0.2, "binding_energy_eV": {"r²SCAN": 1028.69, "HSE06": 1028.94, "PBEsol": 1028.45}, "shifts": [{"from": "the substrate's own line", "eV": {"r²SCAN": 0.79, "HSE06": 0.81, "PBEsol": 0.76}, "initial-state_part_in_r²SCAN_eV": 0.1, "final-state_part_in_r²SCAN_eV": 0.69}], "in_r²SCAN": {"bader_charge_without_and_with_the_hole_e": [1.38, 1.97], "correction_for_the_hole's_images_already_included_eV": 2.85}}, {"line": "O 1s", "atom": "O5", "which_is": "surface O bonded to 3 Zn", "atoms_like_it_with_itself": 1, "bond_lengths_ang": {"Zn": [1.87, 1.87, 1.9]}, "height_over_the_clean_face's_outermost_heavy_atom_ang": -2.7, "binding_energy_eV": {"r²SCAN": 536.51, "HSE06": 536.53, "PBEsol": 536.55}, "shifts": [{"from": "the substrate's own line", "eV": {"r²SCAN": -0.66, "HSE06": -0.72, "PBEsol": -0.64}, "initial-state_part_in_r²SCAN_eV": -0.91, "final-state_part_in_r²SCAN_eV": 0.25}], "in_r²SCAN": {"bader_charge_without_and_with_the_hole_e": [-1.25, -0.77], "correction_for_the_hole's_images_already_included_eV": 2.55}}], "agreement_of_the_functionals": {"shifts_whose_sign_they_agree_on": 5, "shifts_whose_sign_they_disagree_on": 0, "their_mean_span": "0.18 eV, or 21% of the shifts' mean size"}, "clean_face's_top_atoms'_binding_energies_in_r²SCAN_eV": ["Zn bonded to 2 O and 2 F, 1.2 Å deep: 1028.17", "O bonded to 3 Zn, 1.8 Å deep: 536.53", "Zn bonded to 3 F and O, 1.4 Å deep: 1028.73", "Zn bonded to 3 O and F, 2.6 Å deep: 1027.94", "O bonded to 4 Zn, 2.6 Å deep: 536.99"], "structure": {"about": "In Å, with z along the outward normal. The atoms with lines are numbered, and the rest of the species and the slab's nearest atoms follow.", "cell_ang": [[12.903, 0.0, 0.0], [0.0, 10.392, 0.0], [0.0, 0.0, 28.0]], "atoms": ["Si1 0.00 0.00 0.00", "Cl2 1.63 -1.35 -0.44", "C3 0.80 1.66 0.09", "Zn4 1.67 -1.94 -2.74", "O5 3.91 -3.57 -5.26", "C -1.21 -0.22 -1.37", "H -2.00 0.53 -1.29", "H -0.72 -0.08 -2.33", "H -1.68 -1.21 -1.36", "H 0.03 2.44 0.15", "H 1.44 1.74 0.97", "H 1.41 1.86 -0.80", "C -0.63 -0.60 1.63", "H 0.15 -0.58 2.40", "H -1.45 0.04 1.96", "H -1.01 -1.62 1.56", "Zn 3.29 -5.33 -5.12", "Zn 4.87 -2.90 -3.80", "O 1.71 -0.63 -4.10", "Zn 3.45 -2.84 -6.95", "F 3.40 -2.74 -2.54", "F 0.00 -2.90 -2.85", "F -2.88 2.35 -2.51", "F -1.46 -0.95 -4.50", "F 0.22 2.09 -3.06", "F -3.06 -2.90 -2.55", "F 3.53 2.21 -2.53", "Zn -1.51 2.26 -3.90", "O 5.00 -3.45 -8.05", "F 6.91 -3.60 -5.45", "F 5.05 -6.24 -4.43", "F 5.00 -0.88 -4.37", "Zn -1.62 -2.93 -3.87", "O 3.37 -6.06 -7.01", "Zn 2.03 2.43 -3.78", "Zn 0.29 -0.39 -5.25", "O 3.36 -0.86 -6.98", "Zn 3.24 -0.21 -5.13", "Zn 4.93 -5.40 -7.95", "O 1.83 -3.44 -7.98"]}, "run_times": ["the ground state of a slab in VASP, in PBEsol and then r²SCAN and then HSE06, with its answer to a field (158 atoms): 4,460 s on 16 vCPUs (Intel Xeon).", "a core hole of a slab in VASP, in PBEsol and then r²SCAN and then HSE06, 5 runs (158 atoms): 2,442 to 3,911 s each on 16 vCPUs (AMD EPYC, Intel Xeon)."]}